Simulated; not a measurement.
{"formula": "La6Al2GeS14", "space_group": "P3", "property": "lattice thermal conductivity", "of": {"temperature_K": 600}, "method": {"name": "the phonons' Boltzmann equation with three-phonon, four-phonon and isotope scattering, and wave-like tunnelling between branches, on forces from r²SCAN", "program": "The DFT code, phono3py 4.13 and FourPhonon 1.3, with our own scripts for the force constants", "known_error": "In our test of r²SCAN near 300 K on 7 crystals with such strongly damped phonons, it was typically a factor of 1.4 from the measured value, and mostly too low."}, "notes": ["The crystal is taken as perfectly ordered, and any mixing of its elements on one kind of site, as in a solid solution, would usually lower the conductivity, and greatly if their masses differ widely.", "The conductivity is a mean over directions, for the perfect lattice as it is at 0 K, whether or not that survives to this temperature.", "The force constants were fitted to the forces in 92 randomly displaced supercells, with Born charges found by perturbation theory with r²SCAN.", "The strongest bonds set the cubic forces' share, which says little of a loosely held atom.", "The carriers' medians are weighted by the heat that each mode carries, and that of the free path needn't be the product of the other two. These medians follow whichever modes still carry the heat, so more scattering can raise them.", "Branches are counted from the lowest at each wavevector.", "The phonons' mesh has 275 wavevectors, and a listed mode's share of the heat is that of all its equivalent wavevectors together. The modes nearest Γ also stand for the longer waves that the mesh misses, so their shares, and those of the lowest frequencies, depend on the mesh.", "Tunnelling between branches is in the conductivity, and is left out of the shares of the heat and of the medians.", "An element's sites are numbered in the order in which the structure lists them.", "Wavevectors q are in the reciprocal axes of the conventional cell.", "The remaining notes are on the crystal's structure and ground state.", "The gap in r²SCAN is typically 20 to 30% too narrow, by our tests."], "caution": "Some of these results are doubtful; see the notes after them.", "values": {"conductivity_W_per_m_K": 0.91, "conductivity_by_axis_W_per_m_K": {"a": 0.91, "b": 0.91, "c": 0.9}, "isotopically_pure_conductivity_W_per_m_K": 0.91, "conductivity_in_100_nm_grains_W_per_m_K": 0.76, "frequency_below_which_heat_is_carried_in_100_nm_grains_cm-1": {"50%": 37, "90%": 74}, "percent_of_heat_by_the_lowest_three_branches_in_100_nm_grains": 81, "lattice_thermal_diffusivity_mm2_per_s": 0.53, "isochoric_heat_capacity_MJ_per_m3_K": 1.71, "heat_carriers": {"median_free_path_nm": 25, "median_speed_km_per_s": 2.5, "median_lifetime_ps": 7.6, "percent_of_heat_capacity_that_carries_half_the_heat": 0.33}, "frequency_below_which_heat_is_carried_cm-1": {"50%": 36, "90%": 66}, "percent_of_heat_by_frequency_cm-1": {"0 to 40": 63, "40 to 60": 24, "60 to 80": 6, "80 to 100": 2, "100 to 120": 1, "over 120": 4}, "percent_of_heat_by_branch": {"1": 28, "2": 33, "3": 25, "4": 3, "5": 2, "6": 2, "7 to 69": 8}, "modes_that_carry_the_most_heat": [{"branch": 3, "at": "q = (1/5, 0, 0)", "equivalent_wavevectors": 6, "frequency_cm-1": 36, "speed_km_per_s": 4.3, "lifetime_ps": 7.6, "percent_of_heat": 7.6}, {"branch": 2, "at": "q = (1/5, 0, 0)", "equivalent_wavevectors": 6, "frequency_cm-1": 21, "speed_km_per_s": 2.7, "lifetime_ps": 18, "percent_of_heat": 6.9}, {"branch": 1, "at": "q = (1/5, 0, 0)", "equivalent_wavevectors": 6, "frequency_cm-1": 20, "speed_km_per_s": 2.7, "lifetime_ps": 17, "percent_of_heat": 6.3}, {"branch": 3, "at": "q = (0, 1/5, 1/11)", "equivalent_wavevectors": 6, "frequency_cm-1": 43, "speed_km_per_s": 4.2, "lifetime_ps": 6.1, "percent_of_heat": 4.6}, {"branch": 3, "at": "q = (1/5, 0, 1/11)", "equivalent_wavevectors": 6, "frequency_cm-1": 44, "speed_km_per_s": 4.2, "lifetime_ps": 6.0, "percent_of_heat": 4.5}, {"branch": 2, "at": "q = (0, 1/5, 1/11)", "equivalent_wavevectors": 6, "frequency_cm-1": 26, "speed_km_per_s": 2.7, "lifetime_ps": 14, "percent_of_heat": 4.2}, {"branch": 2, "at": "q = (1/5, 0, 1/11)", "equivalent_wavevectors": 6, "frequency_cm-1": 24, "speed_km_per_s": 2.6, "lifetime_ps": 12, "percent_of_heat": 3.3}, {"branch": 1, "at": "q = (0, 1/5, 1/11)", "equivalent_wavevectors": 6, "frequency_cm-1": 22, "speed_km_per_s": 2.4, "lifetime_ps": 13, "percent_of_heat": 3.3}], "heat_capacity_weighted_anharmonic_linewidth_percent_of_frequency": 6.1, "cubic_forces_at_classical_thermal_displacements_percent_of_harmonic": 24, "four_phonon_percent_of_heat_carrying_phonons_scattering": 9, "tunnelling_percent_of_conductivity": 30}, "structure": {"cell": {"a": 10.289, "c": 5.936}, "sites": [["La", "3d", 0.102, 0.2993, 0], ["La", "3d", 0.4598, 0.4321, 0.5129], ["Al", "1a", 0, 0, 0.586], ["Al", "1b", "1/3", "2/3", 0.7409], ["Ge", "1c", "2/3", "1/3", 0.0893], ["S", "1a", 0, 0, 0.2146], ["S", "1c", "2/3", "1/3", 0.7216], ["S", "3d", 0.1026, 0.5805, 0.9676], ["S", "3d", 0.1825, 0.4351, 0.512], ["S", "3d", 0.231, 0.1462, 0.7311], ["S", "3d", 0.4407, 0.1857, 0.2361]], "relaxed_in": "r²SCAN", "starting_structure": "a guess, made by putting other elements into another crystal's structure, and relaxing or resizing it with learned potentials"}, "ground_state": {"method": "r²SCAN", "program": "dft", "energy_above_hull_meV_per_atom": 1, "magnetic_order": "none"}, "notes_on_the_results": {"notes": ["The conductivity would be 7% higher without four-phonon scattering, and unchanged in the relaxation-time approximation.", "Our own correction for the longest sound waves, which phono3py's mesh samples poorly, gives 15% of the conductivity.", "The grains' walls are taken to scatter every phonon. The conductivity in grains includes 0.27 W/(m K) of tunnelling, which was calculated again with the walls' scattering added to the modes' widths.", "Tunnelling isn't calculated again for the mean values without four-phonon scattering and with one isotope of each element, but is held at 0.27 W/(m K).", "By the fitted force constants, the lowest optical mode at Γ is 54 cm⁻¹, moving the atoms mostly perpendicular to c, with 83% of its kinetic energy on La (42% on La2 and 41% on La1) and 16% on S; and the lowest mode of the waves that double the cell, at M, is 42 cm⁻¹, moving the atoms mostly perpendicular to c, with 76% of its kinetic energy on La (43% on La1 and 33% on La2) and 20% on S. A mode can be low because its atoms are heavy, so these shares needn't show which atom is held most loosely.", "At 600 K its phonons are strongly damped. Heat then also shifts their frequencies, which is left out, and can change the value by a third or more.", "A separate calculation of its harmonic spectrum, by frozen waves, found no imaginary mode at its own wavevectors."]}, "run_times": {"this_property": ["Drawing of randomly displaced supercells: 2 s on 4 vCPUs (AMD EPYC).", "r²SCAN single point, 96 runs: from 7 s (69 atoms, 4 k-points) to 82 s (115 atoms, 6 k-points) on 16 vCPUs, summing to 49 min.", "r²SCAN DFPT permittivity and Born charges with their ground state (23 atoms, 36 k-points, further k-points of its own for the field's response): 33 s on 16 vCPUs (AMD EPYC).", "phono3py and FourPhonon, phonon Boltzmann transport with three-phonon scattering and randomly sampled four-phonon processes, after a fit of force constants to given forces (23 atoms, 275 three-phonon q-points): 6.3 min on 16 vCPUs (AMD EPYC).", "Together these used 15 vCPU-hours."]}}